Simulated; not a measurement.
{"material": "A free film of antipolar orthorhombic (Pbca) ZrO2 with (001) faces, 6 layers of cations thick, at its crystal's own lattice, with 2 × (O replaced by NH) on each face of the cell", "series": ["A free film of antipolar orthorhombic (Pbca) ZrO2 with (001) faces, 6 layers of cations thick, at its crystal's own lattice, with both faces ended alike. What changes is the ending.", "A free film of a compound in the phase antipolar orthorhombic (Pbca) with (001) faces, 6 layers of cations thick, at its crystal's own lattice, with 2 × (O replaced by NH) on each face of the cell. What changes is the compound."], "method": "Plane-wave PAW DFT in VASP 6.6.1, with static nuclei and a 600 eV cutoff, on a neutral periodic film of Zr24O44N4H4 with 14 Å of vacuum and a dipole correction. It was cut from the crystal's r²SCAN+rVV10 structure (indexed on a cell of 10.068, 5.263 and 5.085 Å at 90.0°, 90.0° and 90.0°), with a face of 5.263 × 10.068 Å at 90.0°. Energies are on a 2×1 k-mesh that is shifted off Γ. Levels are on a 2×2 one with Γ, which can miss a band's edge, and so are HSE06's energies, as differences from r²SCAN+rVV10's. One-shot HSE06 is HSE06's energy and levels on r²SCAN+rVV10's orbitals, without self-consistency. There is no vibrational energy, substrate or electrode. The learned potential PET-MAD, with an electrostatic term of ours, relaxed 1992 arrangements of a face on 5 cuts of the crystal, with the inside held, and then 112 whole films. It also relaxed 12 starts made from the forms that like films take at another thickness or strain, in a smaller cell or in a like compound. This film comes from such a start. With steps from PET-MAD, r²SCAN+rVV10 relaxed 11 structures, and this is the lowest that keeps the phase. The others ended +0.92, +1.83, +1.90, +1.97, +2.14, +2.14, +2.24, +2.27, +2.28 and +2.57 eV from it. No larger cell was searched, and no other phase unless this film or a like one fell into it. Every atom was free, with no symmetry. The other functionals' values are single points on that structure and on its crystal's. By our own marks, a film keeps its phase if at most a twentieth of its middle layers' bonds break, as few are new, and as vectors they lie within 0.35 Å of the crystal's on average. A bond that moves by over 1.2 Å counts as broken.", "known_errors": ["We have no measured energy for this sort of ending.", "The crystals' ionisation energies in HSE06, one-shot or self-consistent, against 9 from photoemission on oxides and GaN: 7% off on average (our mark is 10%), and 3 are too large in size; the changes between them are 71% off (mark 50%), and 24 of 27 go the right way. This missed our marks.", "A search with twice the effort, from another seed, found a lower form, by over 0.02 J/m², in 3 of 34 films with an ending or moved ions that keep their phase. The largest gain was 0.09 J/m², or 8% of their mean surface energy.", "The records give the forms so found, but a film with no such start may have missed as much.", "With hydrogen on the faces, the levels depend on which of several nearly tied arrangements is lowest. In 33 of our first 94 watered films with several forms, those within 0.1 eV of each other differed by over 0.5 eV in the vacuum's step, and by up to 1.9 eV, or 30% of an ionisation energy.", "In PBEsol, Quantum ESPRESSO's energies for each area differ from VASP's by 1.1% on average, in 82 of our bare films.", "On average over the 319 of our bare ZrO2 films that had both, one-shot HSE06 differs from self-consistent HSE06 by 0.2% in the energy for each area, +0.05 eV (+0.6%) in the ionisation energy and +0.12 eV (+2.4%) in the gap."], "doubts": ["It was cut through a plane of cations, which left at least one face grooved or stepped, with its outer plane only partly filled. Its layers here are equal groups of cations in order of their heights as cut, and one may span two planes.", "Some of these results are doubtful; see the notes after them."], "thickness_at_the_crystal's_density_nm": 1.53, "r²SCAN+rVV10_phase": "Of the 100 bonds that its middle has as cut, it has broken 0, and it has made 0 new. As vectors they lie 0.07 Å from the crystal's. The coordination there is 6.8. So it keeps its phase.", "energies": {"about": "The film's energy over that of its crystal and the gases, for the area of its two faces, so it's their mean. The cell takes up 4 NH3 and gives off 4 H2O, as free molecules at 0 K.", "surface_energy_J_per_m2": {"r²SCAN+rVV10": 2.416, "r²SCAN": 2.167, "PBEsol": 1.943, "LDA": 2.183, "one-shot HSE06": 1.965, "spread_as_percent_of_the_main_value": 20}, "the_compound's_usual_phase": "monoclinic (P2₁/c)", "the_film's_energy_over_that_phase's_crystal_and_the_gases_meV_per_cation": {"r²SCAN+rVV10": 686.9, "r²SCAN": 637.0, "PBEsol": 576.6, "LDA": 628.1, "one-shot HSE06": 596.0}, "its_own_crystal's_part_of_that_meV_per_cation": {"r²SCAN+rVV10": 21.0, "r²SCAN": 39.8, "PBEsol": 41.0, "LDA": 26.4, "one-shot HSE06": 54.5}, "coverage": "3.77 × (O replaced by NH) per nm²", "energy_of_the_change_from_the_bare_film_eV": {"for": "each (O replaced by NH)", "r²SCAN+rVV10": 0.736, "r²SCAN": 0.76, "PBEsol": 0.625, "LDA": 0.614, "one-shot HSE06": 0.647, "methods_agree_on_the_sign": "yes"}}, "r²SCAN+rVV10_stress": {"about": "The film's stress beyond its crystal's, as the mean of its two faces. It's positive where a face would shrink, and x is along the cell's first axis.", "surface_stress_N_per_m": {"xx": -1.89, "yy": 0.94, "xy": -0.27}}, "levels_eV": {"the_top's_vacuum_over_the_bottom's": {"r²SCAN+rVV10": 0.0, "r²SCAN": 0.0, "PBEsol": 0.0, "LDA": 0.0}, "about_the_edges": "Against the vacuum beside each face. The film's own edges are its last filled and first empty levels, wherever in the film they lie. The crystal's edges are those of the bulk, placed by the mean potential at the middle layers' cations, so they leave out surface states and confinement.", "the_film's_own_edges": {"r²SCAN+rVV10": {"top": {"ionisation_energy": 5.99, "electron_affinity": 2.47}, "bottom": {"ionisation_energy": 5.99, "electron_affinity": 2.47}, "gap": 3.52}, "one-shot HSE06": {"top": {"ionisation_energy": 6.64, "electron_affinity": 2.05}, "bottom": {"ionisation_energy": 6.64, "electron_affinity": 2.06}, "gap": 4.58}}, "the_crystal's_edges": {"r²SCAN+rVV10": {"top": {"ionisation_energy": 6.71, "electron_affinity": 2.35}, "bottom": {"ionisation_energy": 6.71, "electron_affinity": 2.35}, "gap": 4.36}, "one-shot HSE06": {"top": {"ionisation_energy": 7.46, "electron_affinity": 1.89}, "bottom": {"ionisation_energy": 7.46, "electron_affinity": 1.89}, "gap": 5.57}}, "change_in_the_crystal's_ionisation_energy_from_the_bare_film_as_the_faces'_mean": {"r²SCAN+rVV10": -0.98, "one-shot HSE06": -0.98, "methods_agree_on_the_sign": "yes"}}, "r²SCAN+rVV10_structure": {"about": "Coordinations are Hoppe's effective ones, with their weighted bond lengths. An anion's charge is Bader's, with its hydrogens'. A face's anions are those down to 1.2 Å under its outer layer of cations.", "space_group_within_0.05_A": "Pc", "its_cut_leaves_two_like_faces": true, "the_crystal": {"coordination": 6.8, "bond_A": 2.151, "bader_charge_e": 2.68, "anions": ["8 O on 3 cations at 2.12 Å, -1.33 e", "8 O on 4 cations at 2.19 Å, -1.35 e"]}, "layers_of_cations_from_the_top": {"coordination": [5.8, 6.7, 6.8, 6.8, 6.7, 5.8], "bond_A": [2.114, 2.154, 2.15, 2.15, 2.154, 2.114], "bader_charge_e": [2.57, 2.64, 2.68, 2.68, 2.64, 2.57]}, "each_face's_anions_and_any_foreign_ones_inside": {"top": ["1 N on 4 cations at 2.13 Å, -1.67 e", "1 NH2 on 2 cations at 2.29 Å, -0.62 e", "1 O on 2 cations at 2.00 Å, -1.27 e", "4 O on 3 cations at 2.12 Å, -1.31 e", "1 O on 4 cations at 2.18 Å, -1.34 e"], "bottom": ["1 N on 4 cations at 2.13 Å, -1.67 e", "1 NH2 on 2 cations at 2.30 Å, -0.62 e", "1 O on 2 cations at 2.00 Å, -1.27 e", "4 O on 3 cations at 2.12 Å, -1.31 e", "1 O on 4 cations at 2.18 Å, -1.34 e"]}, "cell_A": [[5.263, 0.0, 0.0], [0.0, 10.068, 0.0], [0.0, 0.0, 32.7]], "fractional_positions": {"H": "0.1088 0.7812 0.7860; 0.3769 0.6974 0.7832; 0.3767 0.1974 0.2170; 0.1087 0.2812 0.2140", "N": "0.2355 0.7391 0.7665; 0.2228 0.7462 0.6810; 0.2225 0.2462 0.3191; 0.2348 0.2391 0.2336", "O": "0.7376 0.7585 0.7533; 0.2337 0.0079 0.6968; 0.7291 0.4986 0.6963; 0.2120 0.4849 0.6952; 0.7153 0.0058 0.6943; 0.7206 0.7530 0.6752; 0.6266 0.2904 0.6392; 0.1277 0.2097 0.6384; 0.2785 0.9772 0.6169; 0.7770 0.5225 0.6167; 0.2499 0.4749 0.6162; 0.7518 0.0245 0.6160; 0.3934 0.7059 0.5961; 0.8962 0.7941 0.5956; 0.3903 0.2092 0.5598; 0.8895 0.2907 0.5597; 0.2548 0.9772 0.5393; 0.7543 0.5221 0.5391; 0.2773 0.4767 0.5385; 0.7773 0.0229 0.5385; 0.6398 0.7901 0.5181; 0.1394 0.7091 0.5179; 0.1394 0.2091 0.4822; 0.6397 0.2901 0.4819; 0.7773 0.5229 0.4616; 0.2773 0.9768 0.4615; 0.7543 0.0221 0.4610; 0.2547 0.4772 0.4607; 0.8894 0.7907 0.4403; 0.3902 0.7092 0.4402; 0.8960 0.2941 0.4044; 0.3932 0.2060 0.4040; 0.7515 0.5246 0.3841; 0.2495 0.9749 0.3839; 0.7767 0.0225 0.3834; 0.2783 0.4773 0.3831; 0.1274 0.7097 0.3616; 0.6263 0.7904 0.3609; 0.7203 0.2530 0.3249; 0.7150 0.5058 0.3058; 0.2116 0.9849 0.3049; 0.7287 0.9986 0.3038; 0.2333 0.5080 0.3033; 0.7369 0.2583 0.2467", "Zr": "0.9696 0.6466 0.7195; 0.4781 0.8520 0.7189; 0.9858 0.9064 0.6582; 0.4679 0.5917 0.6581; 0.4750 0.1103 0.6549; 0.9722 0.3892 0.6549; 0.0476 0.1162 0.5782; 0.5483 0.3840 0.5781; 0.5517 0.8781 0.5771; 0.0491 0.6212 0.5769; 0.4823 0.1136 0.5008; 0.9827 0.3860 0.5006; 0.9827 0.8860 0.4995; 0.4823 0.6136 0.4993; 0.0488 0.1212 0.4232; 0.5516 0.3782 0.4230; 0.5482 0.8840 0.4220; 0.0474 0.6162 0.4219; 0.9719 0.8892 0.3452; 0.4748 0.6103 0.3452; 0.4675 0.0917 0.3420; 0.9855 0.4064 0.3419; 0.4778 0.3520 0.2812; 0.9691 0.1466 0.2806"}}, "notes_on_the_results": {"doubts": ["The bare film that its change counts from is only metastable, 0.16 J/m² over one that has left the phase, in r²SCAN+rVV10."]}, "run_times": ["a search of the faces with the learned potential PET-MAD, 13 runs (72 to 76 atoms): 166 to 593 s each on 16 vCPUs (AMD EPYC, Intel Xeon).", "relaxations with the learned potential PET-MAD, 8 runs (72 to 76 atoms): 37 to 106 s each on 8 vCPUs (AMD EPYC, Intel Xeon).", "a film's PBEsol single point in Quantum ESPRESSO (72 atoms): 893 s on 16 vCPUs (AMD EPYC).", "a crystal's PBEsol single point in Quantum ESPRESSO (24 atoms): 103 s on 8 vCPUs (AMD EPYC)."]}